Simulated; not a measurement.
{"formula": "Co2MnGa", "space_group": "P4/mmm", "property": "relaxed structure and formation energy", "method": {"name": "r²SCAN", "program": "dft", "known_error": "On magnetic metals in our tests, it missed measured formation enthalpies by 0.08 eV per atom and volumes by 2% on average. Its competing phases and elements may have used one too. Put on one zero, their energies agreed within 0.13 meV per atom in nine of ten, but about one magnetic run in fifty ended in another state."}, "notes": ["A learned potential took the relaxation's first steps, and DFT finished it. No distortion of lower symmetry was looked for, except any that an order of spins or orbitals brings, so the crystal may be unstable against one.", "The hull is built from a list of measured and predicted phases of these elements, in the same method. Most of those were relaxed by a learned potential and then loosely by DFT, which in a few left the potential's cell as it was.", "In our tests the cohesive energies of 22 transition metals missed by 0.4 eV per atom on average, and a compound carries its elements' errors in proportion.", "The states at the Fermi level are averaged over about 0.1 eV.", "r²SCAN puts the magnetic metals Cr, Fe and Co too low in energy beside many of their compounds, so one that has been made can seem unstable, most of all where that element is among its competing phases. In our tests, the formation energies of CoSb, Co₂P, Zr₂Co, HfCo₂, FeGe, FeSi and Cr₃Si lay about 0.1 to 0.2 eV per atom above measured ones, but those of Pt's alloys with Cr or Fe (CrPt₃, FePt, FePt₃ and Fe₃Pt) lay about as far below.", "A non-collinear magnetic order, of which none was calculated, may be lower.", "r²SCAN can give a metal moments that are too large, or that the real one lacks, and can choose the wrong order."], "values": {"formation_energy_eV_per_atom": -0.179, "energy_above_hull_meV_per_atom": 45, "cohesive_energy_eV_per_atom": 4.06, "band_gap_eV": 0.0, "states_at_fermi_level_per_eV_per_atom": 0.66, "unenhanced_sommerfeld_coefficient_mJ_per_K2_per_mol_of_atoms": 1.55, "density_g_per_cm3": 8.75, "volume_Å3_per_atom": 11.5, "magnetic_order": "ferromagnetic", "kind_of_order_is_decided_in_this_method": true, "net_moment_μB_per_formula_unit": 4.43, "dimensions_of_bonding": 3, "is_polar": false, "nearest_neighbours_Å": {"Co–Ga": 2.46, "Co–Mn": 2.46}, "neighbours": {"Co": "4 Mn at 2.46 Å, 4 Ga at 2.46 Å and 6 Co (4 at 2.82 and 2 at 2.89 Å)", "Mn": "8 Co at 2.46 Å, 4 Ga at 2.82 Å and 2 Mn at 2.89 Å", "Ga": "8 Co at 2.46 Å, 4 Mn at 2.82 Å and 2 Ga at 2.89 Å"}, "lowest_mixture_of_other_formulas": [{"formula": "Mn4Co11Ga5", "space_group": "R-3m", "share_of_atoms": 0.833, "formation_energy_eV_per_atom": -0.213, "structure_is_by_analogy": true}, {"formula": "Mn2CoGa", "space_group": "Cmcm", "share_of_atoms": 0.167, "formation_energy_eV_per_atom": -0.277, "structure_is_from": "our own calculations"}], "energy_above_that_mixture_meV_per_atom": 45, "lower_form_from_the_search_of_magnetic_orders": {"space_group": "P4/mmm", "cell": {"a": 3.683, "c": 3.601}, "sites": [["Co", "2e", 0, 0.5, 0.5], ["Mn", "1a", 0, 0, 0], ["Ga", "1c", 0.5, 0.5, 0]]}}, "measured": ["Measured on Co2MnGa (Fm-3m): Sommerfeld coefficient 3.05 mJ/(K² mol of atoms) (below 20 K, from the heat capacity, on a single crystal).", "Measured on Co2MnGa (L2_1 full Heusler, Fm-3m): band gap 0 eV (metallic, no gap).", "Measured on Co2MnGa (Fm-3m): band gap 0 eV (a metal, no gap).", "Measured on Co2MnGa (Fm-3m): formation enthalpy -120 kJ/mol (powder, 298 K, high-temperature direct synthesis calorimetry).", "Measured on Co2MnGa (L21 full Heusler (Cu2MnAl type), Fm-3m): saturation moment per atom 1.012 μB (magnetometry).", "Measured on Co2MnGa (L21, Fm-3m): saturation moment per atom 1.01 μB (spontaneous magnetisation at 4.2 or 5 K).", "Measured on Co2MnGa (cubic Heusler, Fm-3m): saturation moment per atom 1.01 μB."], "structure": {"cell": {"a": 3.989, "c": 2.892}, "sites": [["Co", "2e", 0, 0.5, 0.5], ["Mn", "1a", 0, 0, 0], ["Ga", "1c", 0.5, 0.5, 0]], "relaxed_in": "r²SCAN", "before_relaxation": {"source": "a calculated one from the Open Quantum Materials Database", "space_group": "P4/mmm", "cell": {"a": 3.998, "c": 2.922}, "sites": [["Co", "2e", 0, 0.5, 0.5], ["Mn", "1a", 0, 0, 0], ["Ga", "1c", 0.5, 0.5, 0]]}}, "notes_on_the_results": {"notes": ["The search of magnetic orders also led to another form, with space group P4/mmm and 12.21 Å³ per atom, which is 33 meV per atom lower. That form is ferromagnetic, with moments of up to 3.37 μB within atomic spheres.", "Neighbours in that form: Co has 4 Mn at 2.58 Å, 4 Ga at 2.58 Å and 4 Co at 2.60 Å [cuboctahedron]. Mn has 8 Co at 2.58 Å and 4 Ga at 2.60 Å [cuboctahedron]. Ga has 8 Co at 2.58 Å and 4 Mn at 2.60 Å [cuboctahedron]. The shortest Mn–Mn distance is 3.60 Å and Ga–Ga 3.60 Å.", "The other values and the later notes are of the crystal, and not of that form.", "The formation energy is relative to ferromagnetic fcc Co (lower in r²SCAN than its usual form), antiferromagnetic δ-Mn (lower in r²SCAN than its usual form) and α-Ga.", "Another structure of this formula, one from the Materials Project in space group Fm-3m, lies 44 meV per atom below the crystal. That structure has a formation energy of −0.223 eV per atom and 11.4 Å³ per atom, and is listed with 4 atoms in its primitive cell. On its own mesh of k-points, that structure's gap is zero in r²SCAN. The Materials Project or the COD lists a sample in that space group."]}, "run_times": {"relaxation_and_ground_state": ["The learned potential PET-OMat, first guess at the structure, which DFT may not use (4 atoms): 14 s on 4 vCPUs (AMD EPYC).", "r²SCAN single point, 11 runs (spin-polarised): from 7 s (4 atoms, 180 k-points) to 26 s (8 atoms, 450 k-points, light settings) on 4 vCPUs (AMD EPYC), summing to 2.5 min.", "r²SCAN single point, 6 runs (spin-polarised): from 7 s (8 atoms, 8×8×8 k-mesh, light settings) to 57 s (16 atoms, 1,152 k-points) on 16 vCPUs (AMD EPYC), summing to 2.3 min.", "r²SCAN relaxation (4 atoms, 784 k-points, spin-polarised, 5 steps): 14 s on 4 vCPUs (AMD EPYC).", "r²SCAN relaxation, 7 runs (spin-polarised): from 12 s (8 atoms, 392 k-points, 6 steps) to 32 s (16 atoms, 240 k-points, 8 steps) on 16 vCPUs (AMD EPYC), summing to 2.7 min.", "r²SCAN single point, 2 runs (4 atoms, 882 k-points, spin-polarised, light settings): 32 to 63 s each on 4 vCPUs (AMD EPYC).", "r²SCAN single point with band energies (4 atoms, 4,608 k-points, bands at 405 k-points, spin-polarised): 14 s on 16 vCPUs (AMD EPYC).", "Together these used 1.7 vCPU-hours."]}}